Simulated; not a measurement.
{"formula": "CdZnSe2", "space_group": "Pmn2_1", "property": "point defect", "of": {"defect": "interstitial Cd"}, "method": {"name": "HSE06 supercell at one k-point, with the atoms held where r²SCAN+rVV10 left them after a search in PBEsol, and corrected for its size", "program": "VASP 6.6.1, with our DFT code for the band gap and the permittivities, and pydefect 0.10.1 for the correction", "known_error": "This sort of defect wasn't checked systematically, but donors' levels deeper than 0.1 eV were 0.3 eV from measured ones on average, and anion vacancies' 0.5 eV."}, "notes": ["Charges from +2 to 0 were calculated, in a supercell of 48 atoms whose images lie 9.9 Å apart. There, at one mean-value k-point, away from Γ, VASP relaxed seven defect structures with PBEsol, and then, with r²SCAN+rVV10, the best at each charge that the defect held. A relaxation stops, often at its first step in the second functional, once it is predicted to gain under 4 meV more in the first or 8 meV in the second, and that gain is counted. One that runs out of steps may have up to 50 meV left. The size correction (after Kumagai and Oba) uses a static permittivity of 9.4 to 9.8 by axis.", "Each charge's spin was chosen at a k-point that splits degenerate levels, and in PBEsol unless another came close there, so a higher one may be the true one. Only its likeliest places were calculated, so a lower one may have been missed. Only the nearest neighbours are listed, so longer bonds may be left out.", "The remaining notes are on the crystal's structure and ground state.", "The gap in r²SCAN+rVV10 is typically 20 to 30% too narrow, by our tests."], "caution": "Some of these results are doubtful; see the notes after them.", "values": {"host_band_gap_eV": 1.85, "stable_charges": [2, 1, 0], "further_charges_may_be_stable": true, "transition_levels": [{"charges": "+2/+1", "above_valence_band_eV": 1.47, "below_conduction_band_eV": 0.38}, {"charges": "+1/0", "above_valence_band_eV": 1.74, "below_conduction_band_eV": 0.11}]}, "structure": {"cell": {"a": 4.119, "b": 7.26, "c": 6.751}, "sites": [["Cd", "2a", 0, 0.0935, 0], ["Zn", "2a", 0, 0.4228, 0.4973], ["Se", "2a", 0, 0.1042, 0.6106], ["Se", "2a", 0, 0.4351, 0.1325]], "relaxed_in": "r²SCAN+rVV10", "starting_structure": "a calculated one from the Alexandria database"}, "ground_state": {"method": "r²SCAN+rVV10", "program": "our DFT code", "energy_above_hull_meV_per_atom": 17, "magnetic_order": "none"}, "notes_on_the_results": {"notes": ["VASP then ran HSE06 on three of the defect's structures and on the perfect cell, with the atoms held. Those are the states that were stable in r²SCAN or might become so, and the hybrid hasn't tested any other charge. The valence-band top is the perfect cell's highest level, moved by r²SCAN's step from its k-point to the true top, and the gap of 1.8 eV is HSE06's by our DFT code.", "As the Fermi level rises through the gap, the defect's charge goes from +2 to +1, then 0. (+2/+1) lies 1.47 eV above the valence-band top and 0.38 eV below the conduction-band bottom. (+1/0) lies 1.74 eV above the valence-band top and 0.11 eV below the conduction-band bottom. No negative state was found to be stable in the gap.", "Counting from the valence-band top, the study from r²SCAN+rVV10's energies, in the same gap, has (+2/+1) at 1.34 eV; (+1/0) at 1.59 eV.", "At a charge of +2, it has 6 Se at 2.81 to 3.15 Å, 3 Zn at 2.91 to 3.38 Å and 3 Cd at 2.97 to 3.37 Å. At a charge of +1, with one unpaired electron and 40% of the atoms' spin on one Cd, it has 3 Zn at 2.87 to 3.26 Å, 6 Se at 2.87 to 3.20 Å and 3 Cd at 2.95 to 3.19 Å. At a charge of 0, it has 3 Zn at 2.84 to 3.12 Å, 3 Cd at 2.93 to 3.03 Å and 6 Se at 2.97 to 3.22 Å.", "No run was made at a negative charge, since the search stops where PBEsol shows no level of the defect's own for more electrons, so such a state isn't ruled out.", "The remaining notes are on the crystal's structure and ground state.", "Another structure of this formula, one built by analogy in space group I-42d, lies 13 meV per atom below the crystal."]}, "run_times": {"this_property": ["Our DFT code, r²SCAN single point, 2 runs (8 atoms): 6 s (54 k-points) and 13 s (180 k-points) on 4 vCPUs (AMD EPYC).", "Our DFT code, r²SCAN single point with band energies, 3 runs (8 atoms): from 7 s (54 k-points, bands at 4 k-points) to 16 s (108 k-points, bands at 4 k-points) on 4 vCPUs (AMD EPYC), summing to 36 s.", "Our DFT code, HSE06 single point (8 atoms, 108 k-points): 83 s on 16 vCPUs (AMD EPYC).", "Our DFT code, r²SCAN DFPT Γ-point phonons, permittivity and Born charges with their ground state (8 atoms, 128 k-points, further k-points of its own for the field's response): 2.5 min on 16 vCPUs (AMD EPYC).", "pydefect, finite-size charge corrections, 9 runs: 2 to 3 s each on 4 vCPUs (AMD EPYC), summing to 19 s.", "Its runs, timed or not, include those on the perfect crystal, and the semilocal search for the defect's structures."]}}